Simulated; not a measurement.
{"formula": "Fe2NiSi", "space_group": "F-43m", "property": "magnetic ground state among collinear orders", "method": {"name": "r²SCAN", "program": "dft", "known_error": "On metals of V to Ni other than oxides and halides in our tests, it told rightly whether a magnet has a net moment or is an antiferromagnet in 82 of 96, made strong magnets' net moments 14% too large on average, and gave moments to 13 of 22 that have no magnetic order."}, "notes": ["The moments are spins alone, and a site's is that within a sphere whose radius is about 0.4 of its atom's shortest bond.", "A label such as Fe1 counts that element's sites, in the structure's order.", "Moments that are too large can reverse the polarisation's sign, as they do in iron.", "r²SCAN puts the magnetic metals Cr, Fe and Co too low in energy beside many of their compounds, so one that has been made can seem unstable, most of all where that element is among its competing phases.", "In our tests r²SCAN made most magnetic metals' net moments too large, a few by over half. A weak moment can be several times too large, and even a large one may not be real."], "caution": "Some of these results are doubtful; see the notes after them.", "values": {"magnetic_order": "ferromagnetic", "kind_of_order_is_decided_in_this_method": true, "net_moment_μB_per_formula_unit": 5.43, "magnetisation_T": 1.42, "site_moments_μB": {"Fe1": 2.09, "Fe2": 2.9, "Ni": 0.58}, "spin_polarisation_at_fermi_level_percent": -20, "list_of_orders": [{"order": "parallel spins", "energy_meV_per_magnetic_atom": 0}, {"order": "spins opposed in 1/4 of the Fe1–Fe2 pairs at 2.43 Å, half of the Fe2–Fe2 pairs at 3.98 Å and 3/4 of the Fe1–Fe2 pairs at 4.66 Å", "energy_meV_per_magnetic_atom": 80}, {"order": "spins opposed in 1/4 of the Fe1–Fe2 pairs at 2.43 Å, half of the Fe2–Fe2 pairs at 3.98 Å and 7/12 of the Fe1–Fe2 pairs at 4.66 Å", "energy_meV_per_magnetic_atom": 81}, {"order": "spins opposed in all of the Fe1–Fe2 pairs at 2.43 Å, none of the Fe2–Fe2 pairs at 3.98 Å and all of the Fe1–Fe2 pairs at 4.66 Å", "energy_meV_per_magnetic_atom": 262}]}, "measured": ["Measured: saturation moment per atom 1.025 μB (inverse Heusler, Hg2CuTi type, SQUID magnetometry)."], "structure": {"cell": {"a": 5.624}, "sites": [["Fe", "4a", 0, 0, 0], ["Fe", "4c", 0.25, 0.25, 0.25], ["Ni", "4b", 0.5, 0.5, 0.5], ["Si", "4d", 0.75, 0.75, 0.75]], "relaxed_in": "r²SCAN", "starting_structure": "a calculated one from the Materials Cloud three-dimensional crystals database, as copied in the data set Massive Atomic Diversity"}, "ground_state": {"method": "r²SCAN", "program": "dft", "energy_above_hull_meV_per_atom": 13}, "notes_on_the_results": {"notes": ["By their coarse meshes of k-points, the list's energies can be several meV off.", "The polarisation is averaged over about 0.1 eV, and is negative since it favours the minority spin.", "This is the lowest state found from 15 collinear starts. The list's distances and energies, per Fe or Ni atom, are from rougher runs with fewer k-points, on the structure relaxed from parallel spins. With the two compared states relaxed and with the full k-points, the best other state lies 76 meV per Fe or Ni atom higher. The list leaves out further states, from +118 up.", "It isn't a half-metal: the minority spin has a gap of 0.29 eV, but the Fermi level lies 0.27 eV above it."]}}